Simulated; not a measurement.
{"property": "XPS core-level shifts at a defect", "host": "4H-SiC", "formula": "SiC", "space_group": "P6_3mc", "defect": "Be on a site of Si next to Ga on a site of Si", "symbol": "Be_Si–Ga_Si(-1)", "charge": -1, "series": ["Core-level shifts of Be in 4H-SiC", "Core-level shifts of Ga in 4H-SiC", "Core-level shifts of the host's atoms around a guest on a site of Si next to Ga on a site of Si in 4H-SiC"], "method": "Every value is calculated by DFT, and not measured, in the plane-wave PAW program VASP 6.6.1. The cell has 160 sites, on a lattice from r²SCAN in our DFT code, with one mean-value k-point, a cutoff of 410 eV, a finer grid for the density than usual and the PAW files Be_GW, C, Ga_d_GW and Si_GW. The start is the lowest state of this charge in an earlier search of many sites, shapes and spins, in r²SCAN and HSE06. Its relaxation is in the meta-GGA r²SCAN, as a closed shell. That state's bonds, charges and core levels are used to choose at most three atoms, within 5.5 Å of the defect. On that structure, r²SCAN, the screened hybrid HSE06 and the GGA PBEsol give each one's binding energy as the difference of two total energies (ΔSCF), without and with a whole core hole. Its electron leaves the cell, the valence electrons relax, and the atoms and the other core electrons are held. The hole has no spin, and there is no spin–orbit coupling. Such an energy holds a constant of the PAW file, so only its shift is given, from a reference in the same supercell. Our own code aligns each cell with the perfect one by its far atoms' core levels, and takes out the potential of a charged defect's images, as Kumagai and Oba's point charges (Phys. Rev. B 89, 195205) in the crystal's calculated static permittivity. Bader charges are from critic2, with the smooth valence density summed in the whole density's basins, so they can differ from all-electron ones. The warm-ups start from neutral atoms' density, which in a charged cell draws a harmless warning from VASP's mixer (BRMIX).", "definitions": "A positive shift is to a higher binding energy. It's that between two peaks of one sample, with one Fermi level, in the limit of few defects. A defect that moves the Fermi level also moves all the peaks together, which isn't counted. A charged defect's own potential is counted, with no screening by free carriers or by a nearby defect of the other sign. The initial-state part is from the Kohn–Sham core level in the ground state, and the screening part is the rest, which is negative where the electrons screen the hole better than at the reference. The final state is the one that an SCF with a closed shell reached, and there are no satellites, widths or intensities. Few atoms lie beside a dilute defect, so a shift doesn't show that its peak could be seen. A small v is a vacancy.", "lab_check": "This method missed its lab check, whose mark was a mean miss of 25%. On 36 shifts of a host's atom with one or two known bonds changed, r²SCAN's mean miss was 0.63 eV, or 56% of the measured shifts' mean size (59% in HSE06 and 52% in PBEsol). Of the 34 that were measured at 0.3 eV or more, it gave 33 the right sign and 1 almost no shift, but it gave the smaller shift of Si–H in silicon the wrong sign. All are lines of O, C, Si, Ge or As, so no metal's line was checked, and none was measured at a lone defect in a bulk crystal. They are of the same bond at a surface, at an interface or in a film, where its strain, screening and charge differ. Our shift was too large in 13 of the 14 where our defect was charged (mostly O–H), and too small in 15 of the 22 where it was neutral. On 6 shifts between two forms of a guest, mostly in heavily doped or implanted samples, r²SCAN's mean miss was 2.55 eV (89%), with every sign right. Most of that miss is from two shifts in SiO₂ between forms of opposite charge, which it made about 2.5 times too large.", "known_error": "In our tests in r²SCAN, a cell about twice as large moved 35 shifts at 16 charged defects by a mean 0.02 eV (1.5% of their mean size) and at most 0.08, and 12 shifts at 6 neutral ones by a mean 0.04 eV (6%) and at most 0.15, at a deep defect in silicon. A cutoff of 600 eV with harder PAW files for the light elements moved 20 shifts by a mean 0.01 eV (0.7%). Like atoms' core levels in the perfect cells differ by up to 0.04 eV, and mostly by under 0.01, so a shift of under 0.1 eV means little. Searching 61 defects again, with three times the random moves, found a lower state at 7 of their 183 stable charges (4%).", "notes": ["In the search for starts, another spin was too close to this closed shell to tell which is lower.", "For Be 1s, r²SCAN's initial-state shifts are rough, and so are its screening parts. The whole shifts aren't affected."], "lines": [{"line": "Be 1s", "atom": "Be1", "which": "the defect's own Be", "neighbours_in_r²SCAN": "4 C at 1.82 to 2.20 Å", "Bader_charge_in_r²SCAN_e": 1.64, "against": "the line of Be_Si(-2) in the same crystal", "shift_eV": {"r²SCAN": 0.78, "HSE06": 0.89, "PBEsol": 0.74}, "agreement_between_methods": "The three methods agree on the sign. They span 0.15 eV, or 19% of their mean size.", "alignment_and_images_included_in_r²SCAN_eV": 0.31, "reference_sites_in_r²SCAN": [{"neighbours": "4 C at 1.90 to 1.91 Å", "Bader_charge_e": 1.65}]}, {"line": "Ga 2p", "atom": "Ga2", "which": "the defect's own Ga", "neighbours_in_r²SCAN": "4 C at 1.98 to 2.06 Å", "Bader_charge_in_r²SCAN_e": 1.23, "against": "the line of Ga_Si(-1) in the same crystal", "shift_eV": {"r²SCAN": 0.2, "HSE06": 0.26, "PBEsol": 0.17}, "agreement_between_methods": "The three methods agree on the sign. They span 0.09 eV, or 43% of their mean size.", "parts_in_r²SCAN_eV": {"initial_state": 0.4, "screening": -0.2}, "alignment_and_images_included_in_r²SCAN_eV": -0.09, "reference_sites_in_r²SCAN": [{"neighbours": "4 C at 2.00 to 2.01 Å", "Bader_charge_e": 1.25}]}, {"line": "C 1s", "atom": "C5", "which": "the C whose bonds the defect changes most, or one of several such, which is on or near a site of its own, 1.8 Å from the nearest part of the defect", "neighbours_in_r²SCAN": "2 Si at 1.83 Å, 1 Be at 1.84 Å and 1 Ga at 2.06 Å", "Bader_charge_in_r²SCAN_e": -2.28, "against": "the line of C on the same kind of site in the perfect crystal", "note": "With the hole the far atoms feel only part of the charge that they do of a hole in the perfect crystal (53% in r²SCAN, 59% in HSE06 and 51% in PBEsol). So some charge may have fallen towards that hole, or another final state may lie close by, and this shift is less sure.", "shift_eV": {"r²SCAN": -1.23, "HSE06": -1.08, "PBEsol": -1.17}, "shift_from_the_mean_line_of_all_its_sites_eV": {"r²SCAN": -1.21, "HSE06": -1.06, "PBEsol": -1.15}, "agreement_between_methods": "The three methods agree on the sign. They span 0.15 eV, or 13% of their mean size.", "parts_in_r²SCAN_eV": {"initial_state": -0.32, "screening": -0.91}, "alignment_and_images_included_in_r²SCAN_eV": -0.44, "reference_sites_in_r²SCAN": [{"share": 0.5, "neighbours": "4 Si at 1.88 to 1.90 Å", "Bader_charge_e": -2.77, "shift_from_the_mean_eV": -0.03}, {"is_this_atom's": true, "share": 0.5, "neighbours": "4 Si at 1.89 Å", "Bader_charge_e": -2.77, "shift_from_the_mean_eV": 0.03}]}], "structure_in_r²SCAN": {"shape": "One Be lies on a 4-fold site of Si, with 4 C at 1.82 to 2.20 Å. One Ga lies on a 4-fold site of Si, with 4 C at 1.98 to 2.06 Å. Those two atoms are 2.87 Å apart. The site of Si that holds Be is of kind 2 of 2, which has 4 C at 1.89 to 1.90 Å in the perfect crystal. The site of Si that holds Ga is of kind 2 of 2, which has 4 C at 1.89 to 1.90 Å in the perfect crystal.", "largest_force_eV_per_Å": 0.02, "triplet_above_the_closed_shell_at_this_structure_and_k_point_eV": 0.34, "nearest_and_most_shifted_atoms": {"columns": "atom, x, y and z (Å from the defect's middle), Bader charge (e), and initial-state shift (eV; Be 1s, C 1s, Ga 2p and Si 2p) from its own site in the perfect crystal, or for one of the defect's own atoms from its reference", "rows": ["Be1 0.761 -1.219 0.036 +1.64 +0.76", "Ga2 -0.761 1.219 -0.036 +1.23 +0.40", "C3 2.277 -0.518 -0.688 -2.77 -1.12", "C4 0.726 -1.401 1.847 -2.79 -1.14", "C5 -0.816 -0.713 -0.758 -2.28 -0.32", "C6 0.823 2.178 -0.732 -2.53 -0.77", "C7 -0.812 1.244 1.943 -2.53 -0.75", "C8 -2.440 2.163 -0.734 -2.46 -0.27", "C9 0.693 -3.279 -0.743 -2.34 +0.39", "Si10 2.282 1.240 -0.069 +2.77 -0.69", "Si11 2.240 -0.534 2.447 +2.77 -0.59", "Si12 -0.795 -0.541 2.468 +2.78 -0.66", "Si13 3.775 -1.390 -0.062 +2.76 -0.54", "Si14 0.723 2.127 2.472 +2.78 -0.51", "Si15 2.255 -0.524 -2.539 +2.77 -0.56", "Si16 0.741 3.906 -0.067 +2.77 -0.42", "Si17 -0.804 -0.552 -2.585 +2.78 -0.56"]}, "references": {"Be_Si(-2)": "One Be lies on a 4-fold site of Si, with 4 C at 1.90 to 1.91 Å. The site of Si that holds Be is of kind 2 of 2, which has 4 C at 1.89 to 1.90 Å in the perfect crystal.", "Ga_Si(-1)": "One Ga lies on a 4-fold site of Si, with 4 C at 2.00 to 2.01 Å. The site of Si that holds Ga is of kind 2 of 2, which has 4 C at 1.89 to 1.90 Å in the perfect crystal."}, "primitive_cell_Å": ["3.0779 0.0000 0.0000", "-1.5390 2.6655 0.0000", "0.0000 0.0000 10.0772"], "supercell_matrix": [[0, 4, 0], [2, -1, -1], [-5, -2, 0]], "nearest_image_Å": 12.3}, "run_times": ["r²SCAN relaxation in VASP, with core levels and a triplet's single point, 3 runs (160 atoms): 326 to 602 s each on 16 vCPUs (AMD EPYC).", "r²SCAN relaxation of the perfect cell in VASP, with core levels (160 atoms): 178 s on 16 vCPUs (AMD EPYC).", "r²SCAN single point in VASP, and its Bader charges in critic2, 4 runs (160 atoms): 277 to 429 s each on 16 vCPUs (AMD EPYC).", "r²SCAN single points without a core hole and with each, in VASP, from a semilocal warm-up, 4 runs (160 atoms): 264 to 700 s each on 16 vCPUs (AMD EPYC, Intel Xeon).", "HSE06 single point without a core hole, in VASP, from a semilocal warm-up, 4 runs (160 atoms): 517 to 788 s each on 16 vCPUs (AMD EPYC, Intel Xeon).", "HSE06 single point with a core hole, in VASP, from a semilocal warm-up, 7 runs (160 atoms): 405 to 798 s each on 16 vCPUs (AMD EPYC, Intel Xeon).", "PBEsol single points without a core hole and with each, in VASP, from a semilocal warm-up, 4 runs (160 atoms): 139 to 893 s each on 16 vCPUs (AMD EPYC).", "PBEsol single point without a core hole, in VASP, from a semilocal warm-up (160 atoms): 79 s on 16 vCPUs (AMD EPYC)."]}